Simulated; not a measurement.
{"formula": "FeGaIrO6", "space_group": "P-31c", "property": "lattice thermal conductivity", "of": {"temperature_K": 300}, "method": {"name": "the phonons' Boltzmann equation with three-phonon, four-phonon and isotope scattering but none by spins, and wave-like tunnelling between branches, on forces from r²SCAN+U", "program": "The DFT code, phono3py 4.13 and FourPhonon 1.3, with our own scripts for the force constants", "known_error": "In our test of r²SCAN near 300 K on 44 crystals that are bonded in three dimensions, it lay typically 13% above single crystals' measured values and 50% above polycrystals', and one in ten was off by a factor of 2. None of those was a metal or a magnet, or held hydrogen."}, "notes": ["The crystal is taken as perfectly ordered, and any mixing of its elements on one kind of site, as in a solid solution, would usually lower the conductivity, and greatly if their masses differ widely.", "The conductivity is a mean over directions, for the perfect lattice as it is at 0 K, whether or not that survives to this temperature.", "The force constants were fitted to the forces in 40 randomly displaced supercells, without the long-range forces of Born charges, for which the crystal's gap in r²SCAN+U is too narrow.", "The strongest bonds set the cubic forces' share, which says little of a loosely held atom.", "The carriers' medians are weighted by the heat that each mode carries, and that of the free path needn't be the product of the other two. These medians follow whichever modes still carry the heat, so more scattering can raise them.", "Branches are counted from the lowest at each wavevector.", "The phonons' mesh has 405 wavevectors, and a listed mode's share of the heat is that of all its equivalent wavevectors together. The modes nearest Γ also stand for the longer waves that the mesh misses, so their shares, and those of the lowest frequencies, depend on the mesh.", "Tunnelling between branches is in the conductivity, and is left out of the shares of the heat and of the medians.", "The heat capacity and the diffusivity too are the vibrations' alone.", "Wavevectors q are in the reciprocal axes of the conventional cell.", "The values leave out spin–orbit coupling.", "The remaining notes are on the crystal's structure and ground state.", "A non-collinear magnetic order, of which none was calculated, may be lower.", "The ground state's band edges weren't searched for again with spin–orbit coupling, so its gap with that may be too wide. The ground state's two gaps alone don't show whether spin–orbit coupling has inverted the bands.", "With spin–orbit coupling a gap in r²SCAN+U is usually too narrow, unless the bands are inverted, so it needn't be nearer the real one than the gap without.", "The magnetic orders were compared without spin–orbit coupling, which is strong on Ir, and can change which is lowest.", "r²SCAN+U can choose the wrong magnetic order, or give one to a crystal that really has none."], "caution": "The crystal's structure or ground state is in some doubt; see the notes after the results.", "values": {"conductivity_W_per_m_K": 6.2, "conductivity_by_axis_W_per_m_K": {"a": 6.5, "b": 6.5, "c": 5.5}, "isotopically_pure_conductivity_W_per_m_K": 6.2, "conductivity_in_100_nm_grains_W_per_m_K": 4.2, "conductivity_by_axis_within_one_100_nm_grain_W_per_m_K": {"a": 4.4, "b": 4.4, "c": 3.7}, "frequency_below_which_heat_is_carried_in_100_nm_grains_cm-1": {"50%": 83, "90%": 244}, "percent_of_heat_by_the_lowest_three_branches_in_100_nm_grains": 61, "lattice_thermal_diffusivity_mm2_per_s": 2.1, "isochoric_heat_capacity_MJ_per_m3_K": 2.98, "heat_carriers": {"median_free_path_nm": 37, "median_speed_km_per_s": 3.1, "median_lifetime_ps": 9.6, "percent_of_heat_capacity_that_carries_half_the_heat": 0.71}, "frequency_below_which_heat_is_carried_cm-1": {"50%": 65, "90%": 180}, "percent_of_heat_by_frequency_cm-1": {"0 to 50": 24, "50 to 100": 50, "100 to 150": 14, "150 to 200": 3, "200 to 250": 2, "250 to 300": 2, "over 300": 4}, "percent_of_heat_by_branch": {"1": 25, "2": 22, "3": 25, "4": 4, "5": 6, "6": 1, "7 to 54": 17}, "modes_that_carry_the_most_heat": [{"branch": 3, "at": "q = (1/9, 0, 0)", "equivalent_wavevectors": 6, "frequency_cm-1": 58, "speed_km_per_s": 6.5, "lifetime_ps": 24, "percent_of_heat": 10.3}, {"branch": 1, "at": "q = (1/9, 0, 1/5)", "equivalent_wavevectors": 12, "frequency_cm-1": 36, "speed_km_per_s": 3.1, "lifetime_ps": 44, "percent_of_heat": 7.4}, {"branch": 3, "at": "q = (0, 0, 1/5)", "equivalent_wavevectors": 2, "frequency_cm-1": 42, "speed_km_per_s": 5.3, "lifetime_ps": 56, "percent_of_heat": 5.3}, {"branch": 2, "at": "q = (1/9, 0, 0)", "equivalent_wavevectors": 6, "frequency_cm-1": 31, "speed_km_per_s": 3.6, "lifetime_ps": 35, "percent_of_heat": 4.8}, {"branch": 3, "at": "q = (1/9, 0, 1/5)", "equivalent_wavevectors": 12, "frequency_cm-1": 72, "speed_km_per_s": 5.9, "lifetime_ps": 7.5, "percent_of_heat": 4.5}, {"branch": 2, "at": "q = (1/9, 0, 1/5)", "equivalent_wavevectors": 12, "frequency_cm-1": 41, "speed_km_per_s": 3.5, "lifetime_ps": 14, "percent_of_heat": 3.0}, {"branch": 2, "at": "q = (2/9, −1/9, 1/5)", "equivalent_wavevectors": 6, "frequency_cm-1": 60, "speed_km_per_s": 3.2, "lifetime_ps": 27, "percent_of_heat": 2.0}, {"branch": 1, "at": "q = (1/9, 1/9, 0)", "equivalent_wavevectors": 6, "frequency_cm-1": 52, "speed_km_per_s": 3.3, "lifetime_ps": 23, "percent_of_heat": 1.9}], "heat_capacity_weighted_anharmonic_linewidth_percent_of_frequency": 1.8, "cubic_forces_at_classical_thermal_displacements_percent_of_harmonic": 14, "four_phonon_percent_of_heat_carrying_phonons_scattering": 4, "tunnelling_percent_of_conductivity": 5}, "structure": {"cell": {"a": 4.989, "c": 8.651}, "sites": [["Fe", "2b", 0, 0, 0], ["Ga", "2c", "1/3", "2/3", 0.25], ["Ir", "2d", "2/3", "1/3", 0.25], ["O", "12i", 0.0059, 0.3459, 0.6292]], "relaxed_in": "r²SCAN+U (U = 2.5 eV on Fe)", "starting_structure": "a calculated one from the Alexandria database"}, "ground_state": {"method": "r²SCAN+U", "program": "dft", "energy_above_hull_meV_per_atom": 88, "magnetic_order": "antiferromagnetic"}, "notes_on_the_results": {"notes": ["The forces are those of the antiferromagnetic state that was calculated, at 0 K. Its spins or orbitals then have less symmetry than the crystal, so the fit averages the force constants over their domains, and misses the harmonic forces by 3.1%. Heat that the spins carry is left out, and so is their scattering of phonons. That scattering would lower the lattice's part, above all where the spins are disordered. In our test at 300 K, MnF₂, MnO and MnTe, and NiO and Fe₂O₃ with a U, came out at 0.7 to 1.4 times their measured conductivities, but Cr₂O₃ at 3.4 times.", "The conductivity would be 4% higher without four-phonon scattering, and 1% higher in the relaxation-time approximation.", "Our own correction for the longest sound waves, which phono3py's mesh samples poorly, gives 16% of the conductivity.", "The grains' walls are taken to scatter every phonon. The conductivity in grains includes 0.30 W/(m K) of tunnelling, which was calculated again with the walls' scattering added to the modes' widths. The values by axis within one grain include tunnelling.", "Tunnelling isn't calculated again for the mean values without four-phonon scattering and with one isotope of each element, but is held at 0.30 W/(m K).", "By the fitted force constants, the lowest optical mode at Γ is 103 cm⁻¹, moving the atoms mostly perpendicular to c, with 56% of its kinetic energy on Ir, 24% on Ga and 20% on O; and the lowest mode of the waves that double the cell, at A, is 66 cm⁻¹, moving the atoms mostly perpendicular to c, with 49% of its kinetic energy on Ir, 21% on O, 18% on Ga and 11% on Fe. A mode can be low because its atoms are heavy, so these shares needn't show which atom is held most loosely.", "A separate calculation of its harmonic spectrum, by frozen waves, found no imaginary mode at its own wavevectors.", "The remaining notes are on the crystal's structure and ground state.", "In its magnetic order, a distortion strains the crystal by up to 0.3% and shifts atoms by up to 0.02 Å, which is averaged out in the structure that is given.", "The crystal has moments on Ir, which has no U, and in our tests on such compounds so narrow a gap in r²SCAN+U was typically a seventh of HSE06's."]}, "run_times": {"this_property": ["Drawing of randomly displaced supercells: 4 s on 4 vCPUs (AMD EPYC).", "r²SCAN+U single point, 44 runs (spin-polarised): from 92 s (108 atoms, 18 k-points) to 12 min (180 atoms, 32 k-points) on 16 vCPUs, summing to 3.0 h.", "phono3py and FourPhonon, phonon Boltzmann transport with three-phonon scattering and randomly sampled four-phonon processes, after a fit of force constants to given forces (18 atoms, 405 three-phonon q-points): 3.1 min on 16 vCPUs (AMD EPYC).", "Together these used 49 vCPU-hours."]}}